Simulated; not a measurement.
{"formula": "Ba3(Te2O5)(TeO3)Br2", "space_group": "Pnma", "property": "electric field gradients and quadrupole couplings", "method": {"name": "r²SCAN", "program": "dft", "known_error": "In our tests on 74 crystals, 83 quadrupole couplings of various elements lay typically 10% from the measured ones, and within 25% four times in five, though small ones can be far off."}, "notes": ["The gradients are for atoms at rest. Vzz is the tensor's principal value of largest size. A coupling is the size of eQVzz/h, for the isotope's tabulated quadrupole moment Q (Stone, IAEA, INDC(NDS)-0833, 2021). A site's number counts its element's sites in the structure's order.", "Spin–orbit coupling is left out, which can move the gradients at and beside Te. In our tests it moved some heavy elements' by next to nothing, and Bi's in Bi₂Se₃ by over half.", "The remaining notes are on the crystal's structure and ground state.", "The gap in r²SCAN is typically 20 to 30% too narrow, by our tests."], "caution": "Some of these results are doubtful; see the notes after them.", "structure": {"cell": {"a": 12.704, "b": 5.981, "c": 18.244}, "sites": [["Ba", "4c", 0.0405, 0.25, 0.1969], ["Ba", "4c", 0.3559, 0.25, 0.0825], ["Ba", "4c", 0.3721, 0.25, 0.5159], ["Te", "4c", 0.1292, 0.25, 0.8932], ["Te", "4c", 0.2557, 0.25, 0.7024], ["Te", "4c", 0.4589, 0.25, 0.8425], ["Br", "4c", 0.0977, 0.25, 0.5031], ["Br", "4c", 0.2507, 0.25, 0.3165], ["O", "4c", 0.197, 0.25, 0.9835], ["O", "4c", 0.3998, 0.25, 0.7428], ["O", "8d", 0.0339, 0.0172, 0.9118], ["O", "8d", 0.0451, 0.0129, 0.6811], ["O", "8d", 0.2098, 0.5196, 0.139]], "relaxed_in": "r²SCAN", "starting_structure": "a calculated one from the Materials Project"}, "values": {"sites": {"Ba1": {"Vzz_1e21_V_per_m2": 4.61, "asymmetry": 0.91, "isotope": "137Ba", "quadrupole_coupling_size_MHz": 26.3, "highest_NQR_line_MHz": 14.9}, "Ba2": {"Vzz_1e21_V_per_m2": 7.0, "asymmetry": 0.9, "isotope": "137Ba", "quadrupole_coupling_size_MHz": 39.9, "highest_NQR_line_MHz": 22.5}, "Ba3": {"Vzz_1e21_V_per_m2": -8.91, "asymmetry": 0.79, "isotope": "137Ba", "quadrupole_coupling_size_MHz": 50.8, "highest_NQR_line_MHz": 27.9}, "Te1": {"Vzz_1e21_V_per_m2": -43.9, "asymmetry": 0.13}, "Te2": {"Vzz_1e21_V_per_m2": -52.1, "asymmetry": 0.61}, "Te3": {"Vzz_1e21_V_per_m2": -50.2, "asymmetry": 0.72}, "Br1": {"Vzz_1e21_V_per_m2": 3.71, "asymmetry": 0.46, "Vzz_axis": "at 21° to its shortest bond (to Te)", "isotope": "79Br", "quadrupole_coupling_size_MHz": 27.7, "highest_NQR_line_MHz": 14.3}, "Br2": {"Vzz_1e21_V_per_m2": -5.6, "asymmetry": 0.81, "Vzz_axis": "at 84° to its shortest bond (to Ba)", "isotope": "79Br", "quadrupole_coupling_size_MHz": 41.8, "highest_NQR_line_MHz": 23.1}, "O1": {"Vzz_1e21_V_per_m2": 10.4, "asymmetry": 0.27, "isotope": "17O", "quadrupole_coupling_size_MHz": 6.46, "highest_NQR_line_MHz": 1.91}, "O2": {"Vzz_1e21_V_per_m2": 10.4, "asymmetry": 0.64, "isotope": "17O", "quadrupole_coupling_size_MHz": 6.43, "highest_NQR_line_MHz": 1.81}, "O3": {"Vzz_1e21_V_per_m2": 10.3, "asymmetry": 0.09, "isotope": "17O", "quadrupole_coupling_size_MHz": 6.37, "highest_NQR_line_MHz": 1.91}, "O4": {"Vzz_1e21_V_per_m2": 11.0, "asymmetry": 0.19, "isotope": "17O", "quadrupole_coupling_size_MHz": 6.8, "highest_NQR_line_MHz": 2.02}, "O5": {"Vzz_1e21_V_per_m2": 10.8, "asymmetry": 0.27, "isotope": "17O", "quadrupole_coupling_size_MHz": 6.68, "highest_NQR_line_MHz": 1.98}}}, "ground_state": {"method": "r²SCAN", "program": "dft", "energy_above_hull_meV_per_atom": 0, "magnetic_order": "none"}, "notes_on_the_results": {"notes": ["By Löwdin's projections, Br1's p orbital along the axis of Vzz holds 1.82 electrons, and the two across it 1.83 each on average; Br2's p orbital along the axis of Vzz holds 1.89 electrons, and the two across it 1.85 each on average. These counts move charge from anions to cations, so they compare only between sites with like neighbours, and to about 0.03 electron. In our tests an imbalance of under 0.2 electron followed the gradient poorly.", "Where the asymmetry is near 1, Vzz's sign and axis say little."]}, "run_times": {"this_property": ["r²SCAN single point with electric field gradients (64 atoms, 36 k-points): 58 s on 16 vCPUs (Intel Xeon).", "r²SCAN single point (64 atoms, 36 k-points): 69 s on 16 vCPUs (AMD EPYC).", "Together these used 34 vCPU-minutes."]}}